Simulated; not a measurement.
{"formula": "Ge(PO4)F", "space_group": "Pnma", "property": "electric field gradients and quadrupole couplings", "method": {"name": "r²SCAN", "program": "dft", "known_error": "In our tests on 74 crystals, 83 quadrupole couplings of various elements lay typically 10% from the measured ones, and within 25% four times in five, though small ones can be far off."}, "notes": ["The gradients are for atoms at rest. Vzz is the tensor's principal value of largest size. A coupling is the size of eQVzz/h, for the isotope's tabulated quadrupole moment Q (Stone, IAEA, INDC(NDS)-0833, 2021). A site's number counts its element's sites in the structure's order.", "The remaining notes are on the crystal's structure and ground state.", "The gap in r²SCAN is typically 20 to 30% too narrow, by our tests."], "structure": {"cell": {"a": 7.194, "b": 6.029, "c": 7.07}, "sites": [["Ge", "4c", 0.127, 0.25, 0.2471], ["P", "4c", 0.3718, 0.25, 0.6191], ["O", "4c", 0.0514, 0.25, 0.9986], ["O", "4c", 0.1985, 0.25, 0.4945], ["O", "8d", 0.13, 0.5514, 0.2538], ["F", "4c", 0.3785, 0.25, 0.1622]], "relaxed_in": "r²SCAN", "starting_structure": "a guess, made by putting other elements into another crystal's structure, and relaxing or resizing it with learned potentials"}, "values": {"sites": {"Ge": {"Vzz_1e21_V_per_m2": 13.6, "asymmetry": 0.18, "isotope": "73Ge", "quadrupole_coupling_size_MHz": 64.6, "highest_NQR_line_MHz": 10.7}, "P": {"Vzz_1e21_V_per_m2": 1.05, "asymmetry": 0.76}, "O1": {"Vzz_1e21_V_per_m2": 12.9, "asymmetry": 0.31, "Vzz_axis": "at 17° to its shortest bond (to P)", "isotope": "17O", "quadrupole_coupling_size_MHz": 7.96, "highest_NQR_line_MHz": 2.34}, "O2": {"Vzz_1e21_V_per_m2": 13.3, "asymmetry": 0.33, "Vzz_axis": "at 17° to its shortest bond (to P)", "isotope": "17O", "quadrupole_coupling_size_MHz": 8.24, "highest_NQR_line_MHz": 2.42}, "O3": {"Vzz_1e21_V_per_m2": 13.3, "asymmetry": 0.22, "Vzz_axis": "at 18° to its shortest bond (to P)", "isotope": "17O", "quadrupole_coupling_size_MHz": 8.21, "highest_NQR_line_MHz": 2.44}, "F": {"Vzz_1e21_V_per_m2": 17.1, "asymmetry": 0.28}}}, "ground_state": {"method": "r²SCAN", "program": "dft", "energy_above_hull_meV_per_atom": 0, "magnetic_order": "none"}, "notes_on_the_results": {"notes": ["By Löwdin's projections, O1's p orbital along the axis of Vzz holds 1.49 electrons, and the two across it 1.81 each on average; O2's p orbital along the axis of Vzz holds 1.49 electrons, and the two across it 1.81 each on average; O3's p orbital along the axis of Vzz holds 1.48 electrons, and the two across it 1.81 each on average. These counts move charge from anions to cations, so they compare only between sites with like neighbours, and to about 0.03 electron. In our tests such counts followed large changes of a gradient, but not always those of about 10%."]}, "run_times": {"this_property": ["r²SCAN single point with electric field gradients (28 atoms, 128 k-points): 9 s on 16 vCPUs (AMD EPYC).", "r²SCAN single point (28 atoms, 128 k-points): 12 s on 16 vCPUs (AMD EPYC).", "Together these used 5.6 vCPU-minutes."]}}